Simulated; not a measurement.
{"formula": "Ca2Ir3PtSi4", "space_group": "P-4m2", "property": "optical response and colour of a metal", "method": {"name": "r²SCAN", "program": "dft", "known_error": "In our tests on 21 metals, its reflectance near 633 nm missed the measured one by 4 percentage points in the median, but by 19 to 28 in copper, TiN and AuAl₂, and in an earlier test by 38 in VN."}, "notes": ["The spectrum is that of independent particles, without local fields or spin–orbit coupling. The free electrons' damping isn't calculated, but taken as 0.1 eV. The transitions between bands are smeared by 0.1 eV, and their lifetimes, which would smooth peaks and dips, are left out.", "A reflectance is a flat surface's at normal incidence, and the colour is that of its mirror reflection in daylight. They and ε are means over polarisations. The film is free-standing and has that mean ε, and the sunlight is AM1.5G. The sphere is far smaller than the wavelength, and a value for a range is a mean over photon energy.", "The lowest plasmon is taken as the first energy at which ε₁ rises through zero with an ε₂ under 2, or under 5 if that zero is sharp. The strongest peak of energy loss can lie far higher. Over 8 eV ε₁ often grazes zero, so the plasmon can be many eV wide, and another zero could have counted. Its energy hasn't been tested against measurement."], "values": {"unscreened_plasma_energy_of_free_electrons_eV": 3.93, "least_unscreened_plasma_energy_over_polarisations_eV": 2.42, "polarisation_of_plasmon_and_onset": "across c", "lowest_plasmon_eV": 18.6, "interband_onset_eV": null, "reflectance_percent": {"450 nm": 45, "550 nm": 55, "633 nm": 64, "650 nm": 64}, "permittivity_at_633_nm": {"ε1": -9.6, "ε2": 15}, "interband_ε2": {"0.5 eV": 51, "0.75 eV": 60, "1 eV": 48, "1.25 eV": 40, "1.5 eV": 30, "2 eV": 14, "3 eV": 10, "5 eV": 6.1}, "plasmonic_quality_−ε1/ε2_at_633_nm": 0.63, "colour_CIELAB": {"L*": 80, "a*": 3, "b*": 11, "C*": 11}, "sunlight_absorbed_by_an_opaque_piece_percent": 38, "daylight_through_a_10_nm_film_percent": 36, "width_of_hyperbolic_range_eV": 0.0, "absorption_of_a_small_sphere_in_water_um2_per_um3": {"400 to 700 nm": 22, "700 to 1350 nm": 4.6}, "mean_interband_ε2_from_800_to_2500_nm": 46}, "structure": {"cell": {"a": 4.081, "c": 10.094}, "sites": [["Ca", "2g", 0, 0.5, 0.2543], ["Ir", "1a", 0, 0, 0], ["Ir", "2g", 0, 0.5, 0.6281], ["Pt", "1b", 0.5, 0.5, 0], ["Si", "1c", 0.5, 0.5, 0.5], ["Si", "1d", 0, 0, 0.5], ["Si", "2g", 0, 0.5, 0.8662]], "relaxed_in": "r²SCAN", "starting_structure": "a calculated one from the Alexandria database"}, "ground_state": {"method": "r²SCAN", "program": "dft", "energy_above_hull_meV_per_atom": 69, "magnetic_order": "none"}, "notes_on_the_results": {"notes": ["The free electrons' plasma energy is 3.93 eV (4.5 across c and 2.4 along c). The plasmon is given for light polarised across c, where the crystal conducts best. That polarisation's ε₁ first rises through zero at 2.31 eV, but with an ε₂ of 11 that is too damped to count as a plasmon. The lowest zero that is sharp, or has little loss, is the plasmon at 18.60 eV.", "For light polarised across c, the ε₂ of the transitions between bands is already over 1 at 0.3 eV, the lowest energy that is looked at, so no onset is given. A clear window, in which it stays under 1 just above the plasmon, is looked for only where the plasmon lies under 5 eV.", "At 633 nm, by axis, ε is −5.4 + 15i across c and −18 + 16i along c. Depending on the polarisation, it reflects 57% across c and 76% along c, a contrast of 19 points.", "Between 0.5 and 5 eV, a small sphere of it in water absorbs with its most prominent peak at 3.48 eV, where its cross-section for each volume is 49 μm² per μm³ and ε is −1.5 + 5.8i for the polarisation that absorbs most. The sphere's plasmon needs ε₁ near −3.5 and a small ε₂.", "From 0.3 eV, the lowest energy that is looked at, to 0.99 eV, ε₁ is negative for one polarisation and positive for another, and that is the widest of several such stretches. But to count as hyperbolic it has to be larger in size than ε₂ in both, and no such range is 0.05 eV wide. Within that stretch it comes nearest at 0.51 eV, where ε is −48 + 62i across c and 49 + 62i along c."]}, "run_times": {"this_property": ["r²SCAN single point with independent-particle optics (10 atoms, 384 k-points, 192-point k-mesh for the optics, 137 bands, k·p interpolation between the k-points): 85 s on 4 vCPUs (AMD EPYC)."]}}